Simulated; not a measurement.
{"formula": "ZrGa3", "space_group": "I4/mmm", "property": "dilute substitutional solute", "of": {"solute": "Si"}, "method": {"name": "r²SCAN supercell, relaxed in a fixed cell and corrected for its strain", "program": "dft", "known_error": "In pure non-magnetic metals, plain r²SCAN missed 22 measured heats of solution by 0.13 eV on average and up to 0.5, 32 changes of volume by 0.6 Å³ and up to 3.8, with transition metals' the worst, and 18 bindings with a vacancy by 0.07 eV and up to 0.2, and all three heats at saturation were 0.3 to 0.7 eV too high; no compound was checked."}, "notes": ["One atom of Si took the place of one of Ga or Zr in a supercell of 72 atoms that repeats every 11.9 Å, and the atoms were relaxed in the fixed cell. Each of four unlike sites was calculated.", "An element's sites are numbered in the order in which the structure lists them."], "values": {"replaces": "Ga", "site": ["Ga", "4e", 0, 0, 0.3767], "heat_of_solution_from_its_element_eV": 0.36, "chemical_potential_of_the_replaced_atom_for_that_heat_from_its_element_eV": -0.16, "heat_of_solution_at_saturation_eV": 0.48, "change_of_volume_Å3_per_solute_atom": -2.0}, "structure": {"cell": {"a": 3.951, "c": 17.465}, "sites": [["Zr", "4e", 0, 0, 0.1184], ["Ga", "4c", 0, 0.5, 0], ["Ga", "4d", 0, 0.5, 0.25], ["Ga", "4e", 0, 0, 0.3767]], "relaxed_in": "r²SCAN", "starting_structure": "a calculated one from the Materials Project"}, "ground_state": {"method": "r²SCAN", "program": "dft", "energy_above_hull_meV_per_atom": 0, "magnetic_order": "none"}, "notes_on_the_results": {"notes": ["Its heat of solution on Ga3 is 0.36 eV, counted from Si (space group Fd-3m). That is for the growth of the host that favours the solute most, with a chemical potential, counted from the element at 0 K, of −0.16 eV for Ga, in equilibrium with solid ZrGa₂ from our own calculations. The heat would be 0.42 eV on Ga1, 0.43 eV on Ga2 and 1.78 eV on Zr, in the growth that favours each. So those differences needn't be site preferences. The Si prefers the site of Ga3 to that of Zr by 1.90 eV where the host is grown poorest in Ga, and the site of Ga3 to that of Zr by 1.26 eV where it is poorest in Zr. At saturation the heat on Ga3 is 0.48 eV, with chemical potentials, counted from the elements at 0 K, of 0.00 eV for Si and −0.04 eV for Ga, in equilibrium with elemental Si and solid ZrSi₂ from the Materials Project. The higher the heat at saturation, the less dissolves.", "With the Si on Ga3, relaxing moves the nearest atoms: 4 Zr by 0.05 Å inwards; 8 Ga by 0.01 Å outwards on average. The Si ends 0.17 Å off the site, and as nearest neighbours has 4 Zr at 2.74 Å and 8 Ga at 2.82 to 3.10 Å. By the cell's stress and the host's bulk modulus, each atom of Si would shrink the crystal by 2.0 Å³, or 12% of a mean atom's volume. This state has no moments, and no run started with one on the solute.", "On Ga1 the Si would change the volume by −1.5 Å³, and has 8 Ga at 2.78 to 2.97 Å and 4 Zr at 2.82 Å. On Ga2 it would change the volume by −2.2 Å³, and has 8 Ga at 2.78 to 3.02 Å and 4 Zr at 2.98 Å. On Zr it would change the volume by +2.3 Å³, ends 0.73 Å off the site, and has 8 Ga at 2.64 to 2.75 Å.", "No site between the atoms was calculated. Each cell was relaxed again after the Si had been pushed 0.3 Å off its place, so that no symmetry could hold it. That gained no more than 0.02 eV. A lower form may still have been missed. Zero-point motion and the entropy of vibrations are left out."]}, "run_times": {"this_property": ["Choice of a supercell: 4 s on 16 vCPUs (AMD EPYC).", "r²SCAN single point, 3 runs (8 atoms, 1,125 k-points): 14 to 18 s each on 4 vCPUs (AMD EPYC), summing to 50 s.", "r²SCAN single point, 8 runs (72 atoms): from 40 s (16 k-points, spin-polarised) to 1.8 min (5×5×5 k-mesh) on 16 vCPUs (AMD EPYC), summing to 10 min.", "r²SCAN relaxation in a fixed cell, 12 runs (72 atoms, 16 k-points): from 23 s (3 steps) to 1.9 min (7 steps) on 16 vCPUs (AMD EPYC), summing to 10 min.", "Together these used 5.4 vCPU-hours.", "Its runs, timed or not, include those on the perfect crystal, but not any shared ones behind its elements' energies and its competing phases."]}}